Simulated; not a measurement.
{"formula": "BaAg4Ge", "space_group": "Cmcm", "property": "plasma frequency and Fermi velocity", "method": {"name": "r²SCAN", "program": "The DFT code and BoltzTraP2 26.3.1", "known_error": "In our tests on 28 metals, its plasma frequencies missed the measured ones by 13% in the median and were mostly too high, most of all in the magnets Fe and FeSn, at 1.7 and 2.6 times the measured."}, "notes": ["BoltzTraP2 interpolated the bands from 910 irreducible k-points. The sums over the Fermi surface are at 300 K, without spin–orbit coupling. The plasma frequency is Drude's, unscreened. All electrons are taken to have one mean free path λ, which isn't calculated. Correlations that make electrons heavier are left out."], "structure": {"cell": {"a": 4.744, "b": 21, "c": 5.746}, "sites": [["Ba", "4c", 0, 0.4002, 0.25], ["Ag", "4a", 0, 0, 0], ["Ag", "4c", 0, 0.6718, 0.25], ["Ag", "8f", 0, 0.2124, 0.5022], ["Ge", "4c", 0, 0.1028, 0.25]], "relaxed_in": "r²SCAN", "starting_structure": "a calculated one from the Alexandria database"}, "values": {"plasma_frequency_eV": 2.77, "rms_fermi_velocity_1e5_m_per_s": 4.93, "resistivity_times_mean_free_path_1e-16_ohm_m2": 33.6, "lowest_plasma_frequency_eV": 2.37, "highest_plasma_frequency_eV": 2.98, "resistivity_times_mean_free_path_along_best_axis_1e-16_ohm_m2": 29.7, "resistivity_times_mean_free_path_along_worst_axis_1e-16_ohm_m2": 44.1}, "ground_state": {"method": "r²SCAN", "program": "dft", "energy_above_hull_meV_per_atom": 116, "magnetic_order": "none"}, "notes_on_the_results": {"notes": ["The plasma frequency is 2.98 eV along a, 2.93 along b and 2.37 along c, with a root mean square of 2.77. On their own k-mesh, these sums have 0.29 states per eV and atom at the Fermi level.", "The resistivity times λ is 29.7 × 10⁻¹⁶ Ω m² along b, 30.4 along a and 44.1 along c, with a harmonic mean of 33.6."]}, "run_times": {"this_property": ["r²SCAN single point with band energies, 8 runs (12 atoms, 189 k-points): from 28 s (bands at 56 k-points) to 72 s (bands at 320 k-points) on 16 vCPUs (Intel Xeon), summing to 5.6 min.", "BoltzTraP2, band interpolation and Boltzmann transport, 4 runs (12 atoms): from 4 s (7 bands, 56 irreducible k-points) to 8 s (8 bands, 910 irreducible k-points) on 4 vCPUs (AMD EPYC), summing to 25 s.", "Together these used 91 vCPU-minutes."]}}